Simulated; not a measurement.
{"formula": "KYCrCl6", "space_group": "C2/c", "property": "refractive index and optical absorption", "method": {"name": "r²SCAN+U+rVV10 by independent particles, moved to HSE06's gap, without excitons, local fields, phonons or spin–orbit coupling", "program": "dft", "known_error": "We have no test on magnets, and in our tests on 54 other crystals with direct gaps over 1.2 eV, it missed the refractive index measured below the gap by 3% on average."}, "notes": ["The onsets share the error of HSE06's gap. In our tests on 44 magnetic insulators of 3d metals, HSE06 missed the measured gap, mostly an edge of absorption, by 0.7 eV on average, and was usually too wide.", "Coordinates of k are in the reciprocal axes of the conventional cell.", "The remaining notes are on the crystal's structure and ground state.", "In our tests on five chlorides and bromides, the gap in r²SCAN with a U was up to 1.5 eV too narrow.", "r²SCAN+U+rVV10 can choose the wrong magnetic order, or give one to a crystal that really has none.", "With a U, an order of the d orbitals can distort a crystal far more than it really does."], "caution": "Some of these results are doubtful; see the notes after them.", "values": {"refractive_index_at_long_wavelengths": 1.66, "electronic_permittivity": 2.74, "refractive_index_at_589_nm": 1.68, "refractive_index_at_589_nm_by_polarisation": {"at 35° from c": 1.65, "at 38° from a": 1.69, "along b": 1.69}, "birefringence_at_long_wavelengths": 0.039, "birefringence_at_589_nm": 0.042, "abbe_number": 45, "onset_of_direct_absorption_at_1_per_μm_eV": 3.36, "onset_above_band_gap_eV": 0.06, "onset_of_direct_absorption_at_10_per_μm_eV": 6.31, "direct_absorption_at_589_nm_per_μm": 0, "efficiency_of_an_ideal_solar_cell_0.5_μm_thick_by_direct_absorption_percent": 0.3}, "structure": {"cell": {"a": 6.854, "b": 11.263, "c": 13.393, "beta": 92.72}, "sites": [["K", "4a", 0, 0, 0], ["Y", "4e", 0, 0.3332, 0.25], ["Cr", "4e", 0, 0.6728, 0.25], ["Cl", "8f", 0.1287, 0.4816, 0.8595], ["Cl", "8f", 0.1742, 0.1785, 0.8515], ["Cl", "8f", 0.1844, 0.1888, 0.3701]], "relaxed_in": "r²SCAN+U+rVV10 (U = 1 eV on Cr)", "starting_structure": "a calculated one from the Alexandria database"}, "ground_state": {"method": "r²SCAN+U+rVV10", "program": "dft", "energy_above_hull_meV_per_atom": 33, "magnetic_order": "ferromagnetic", "kind_of_order_is_decided_in_this_method": false}, "notes_on_the_results": {"notes": ["Every transition is moved up by 1.72 eV, which makes the least direct gap 3.34 eV, as in HSE06. The band gap in HSE06 is 3.30 eV, and without phonons nothing is absorbed between the two.", "The transition across r²SCAN+U+rVV10's least direct gap, at the zone-boundary point k = (0, 1, 0), is forbidden or nearly so: its Kane energy 2|p|²/m is under 0.01 eV. No transition at that point up to 3.0 eV higher has a mean Kane energy of 1 eV.", "Some polarisation reaches 1 per μm at 3.34 eV, but from 3.42 to 4.41 eV none does, and only at 5.22 eV do they all. The first polarisation lies at 14° from a and the last at 32° from c, 42° apart. In between, the strongest absorption falls back to 0.00 per μm, at 3.56 eV.", "Up to 10 eV, the mean ε₂, smoothed by 0.1 eV, has peaks of 0.15 at 5.2 eV, 0.62 at 6.4 eV, 0.58 at 6.9 eV and 4.0 at 8.0 eV.", "The shift exceeds the gap that it corrects, so the strength of the absorption near the edge is uncertain. Where that absorption is strong, the index is uncertain too, even at long wavelengths. In a magnet one shift for all transitions is crude, and those within an ion's own shell, which colour many such crystals, are missing.", "A weaker band lies below the main absorption, and the onset at 1 per μm may be either's.", "The remaining notes are on the crystal's structure and ground state.", "The crystal's relaxation began in space group P-31c with 18 atoms in the primitive cell, and didn't keep that symmetry.", "The magnetic order is undecided, since the lowest states are too close to rank with confidence."]}, "run_times": {"this_property": ["HSE06 single point with band energies (18 atoms, 18 k-points, bands at 5 k-points, spin-polarised): 59 s on 16 vCPUs (Intel Xeon).", "r²SCAN+U+rVV10 single point with independent-particle optics (18 atoms, 96 k-points, 48-point k-mesh for the optics, 192 bands, k·p interpolation between the k-points, spin-polarised): 1.7 min on 16 vCPUs (Intel Xeon).", "r²SCAN+U+rVV10 single point with independent-particle optics (18 atoms, 96 k-points, 1 k-point for the optics, 54 empty bands, spin-polarised): 74 s on 16 vCPUs (Intel Xeon).", "Together these used 63 vCPU-minutes."]}}